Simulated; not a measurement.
{"formula": "Li3P7", "space_group": "P2_12_12_1", "property": "point defect", "of": {"defect": "O on P's site", "site": ["P", "4a", 0.0334, 0.9298, 0.2343]}, "method": {"name": "HSE06 supercell at one k-point, with the atoms held where r²SCAN left them after a search in PBEsol, and corrected for its size", "program": "VASP 6.6.1, with our DFT code for the band gap and the permittivities, and pydefect 0.10.1 for the correction"}, "notes": ["Only the nearest neighbours are listed, so longer bonds may be left out.", "The remaining notes are on the crystal's structure and ground state.", "The gap in r²SCAN is typically 20 to 30% too narrow, by our tests."], "caution": "Some of these results are doubtful; see the notes after them.", "values": {"host_band_gap_eV": 2.54, "stable_charges": [1, -1], "further_charges_may_be_stable": true, "transition_levels": [{"charges": "+1/-1", "above_valence_band_eV": 1.02, "below_conduction_band_eV": 1.51}]}, "structure": {"cell": {"a": 7.625, "b": 9.831, "c": 10.536}, "sites": [["Li", "4a", 0.0703, 0.0255, 0.0147], ["Li", "4a", 0.0977, 0.801, 0.8093], ["Li", "4a", 0.1508, 0.6929, 0.3161], ["P", "4a", 0.0334, 0.9298, 0.2343], ["P", "4a", 0.0339, 0.9436, 0.566], ["P", "4a", 0.0945, 0.6334, 0.0048], ["P", "4a", 0.1265, 0.2816, 0.0046], ["P", "4a", 0.1366, 0.0483, 0.3882], ["P", "4a", 0.1841, 0.4287, 0.6178], ["P", "4a", 0.218, 0.3747, 0.1805]], "relaxed_in": "r²SCAN", "starting_structure": "a calculated one from the Materials Project"}, "ground_state": {"method": "r²SCAN", "program": "our DFT code", "energy_above_hull_meV_per_atom": 3, "magnetic_order": "none"}, "notes_on_the_results": {"notes": ["Charges from +1 to −1 were calculated, in a supercell of 80 atoms whose images lie 12.4 Å apart. There, at one mean-value k-point, away from Γ, VASP relaxed 15 defect structures with PBEsol, and then, with r²SCAN, the best at each charge that the defect held. A relaxation stops, often at its first step in the second functional, once it is predicted to gain under 4 meV more in the first or 8 meV in the second, and that gain is counted. One that runs out of steps may have up to 50 meV left. The size correction (after Kumagai and Oba) uses a static permittivity of 9.1 to 10.4 by axis. Of three sites it is on the one that is lowest at a charge of +1, by 0.22 and 2.42 eV in PBEsol. Its other charges were started only there, and on another site its levels may differ. Of the seven sites that P has, only three were calculated.", "VASP then ran HSE06 on three of the defect's structures and on the perfect cell, with the atoms held. Those are the states that were stable in r²SCAN or might become so, and the hybrid hasn't tested any other charge. The valence-band top is the perfect cell's highest level, moved by r²SCAN's step from its k-point to the true top, and the gap of 2.5 eV is HSE06's by our DFT code.", "As the Fermi level rises through the gap, the defect's charge goes from +1 to −1. (+1/−1) lies 1.02 eV above the valence-band top and 1.51 eV below the conduction-band bottom. It takes more than one electron at once, but there the charge 0 lies 0.07 eV higher, so near that a negative U isn't shown.", "Counting from the valence-band top, the study from r²SCAN's energies, in the same gap, has (+1/0) at 0.97 eV; (0/−1) at 1.00 eV.", "At a charge of +1, it has 2 P at 1.70 to 1.78 Å and 1 Li at 2.06 Å, where P had 2 P at 2.15 to 2.18 Å and 1 Li at 2.51 Å, and lies 0.4 Å off the site, and 2 Li atoms have moved 0.8 Å off their sites. At a charge of −1, it has 1 P at 1.59 Å and 2 Li at 1.84 to 1.90 Å, where P had 2 P at 2.15 to 2.18 Å and 1 Li at 2.51 Å (of which 1 P is now 3.14 Å away), and lies 1.2 Å off the site, and one Li atom has moved 1.4 Å towards the defect's site.", "At a charge of −1 at least one starting structure didn't settle, or rearranged the whole cell, and is left out.", "HSE06 often makes so wide a gap too narrow, by a few tenths of an eV or, in the widest, by over 2 eV, so levels may lie further from one edge or both than is given, and one just inside the true gap may be missed."], "on_the_method": {"known_error": "Twenty donors' levels were 0.13 eV from measured ones on average, but the eight deeper than 0.1 eV were 0.3 off and the worst 1.2."}}, "run_times": {"this_property": ["Our DFT code, r²SCAN single point (40 atoms, 3×3×3 k-mesh): 8 s on 16 vCPUs (AMD EPYC).", "Our DFT code, HSE06 single point with band energies (40 atoms, 3×3×3 k-mesh, bands at 3 k-points): 4.7 min on 32 vCPUs (AMD EPYC).", "Our DFT code, r²SCAN single point with band energies (40 atoms, 36 k-points, bands at 4 k-points): 13 s on 16 vCPUs (AMD EPYC).", "Our DFT code, r²SCAN DFPT Γ-point phonons, permittivity and Born charges with their ground state (40 atoms, 24 k-points, further k-points of its own for the field's response): 3.8 min on 16 vCPUs (AMD EPYC).", "pydefect, finite-size charge corrections, 15 runs: 2 to 3 s each on 4 vCPUs (AMD EPYC), summing to 31 s.", "Its runs, timed or not, include those on the perfect crystal, and the semilocal search for the defect's structures."]}}